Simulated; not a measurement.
{"formula": "Sr2Ir4SnSb3", "space_group": "P-4m2", "property": "relaxed structure and formation energy", "method": {"name": "r²SCAN", "program": "our DFT code", "known_error": "On compounds other than oxides and halides in our tests, it missed measured formation enthalpies by 0.06 eV per atom and volumes by 1.6% on average. Its competing phases and elements may have used any of our builds. Put on one zero, their energies agreed within 0.13 meV per atom in nine of ten, but about one magnetic run in fifty ended in another state."}, "notes": ["A learned potential took the relaxation's first steps, and DFT finished it. No distortion of lower symmetry was looked for, except any that an order of spins or orbitals brings, so the crystal may be unstable against one.", "The values with spin–orbit coupling rest on a further run, with no atom moved. All the others leave it out. In our tests on six compounds, our DFT code and VASP differed by 0.01 eV per atom on average in the coupling's effect on the formation energy.", "The hull is built from a list of measured and predicted phases of these elements, in the same method. Most of those were relaxed by a learned potential and then loosely by DFT, which in a few left the potential's cell as it was.", "In our tests the cohesive energies of 22 transition metals missed by 0.4 eV per atom on average, and a compound carries its elements' errors in proportion.", "The states at the Fermi level are averaged over about 0.1 eV.", "A label such as Ir1 counts that element's sites, in the structure's order.", "The formation energy is relative to fcc Sr (ferromagnetic in r²SCAN, unlike the real metal; the moments lower that metal by about 8 meV per Sr atom), fcc Ir, grey Sn and rhombohedral Sb.", "Our list of phases has no other structure of this formula, so none was compared.", "r²SCAN puts grey tin, the reference for Sn, about 0.1 eV per atom too far below white tin, the metal (against the real difference in Mehl et al., arXiv:2010.07168). So a metal's formation energy can be about 0.1 eV too high for each Sn atom, as our fit to measured intermetallics also finds, with a wide scatter. That changes its energy above the hull only where elemental Sn is a competing phase."], "values": {"formation_energy_eV_per_atom": -0.579, "energy_above_hull_meV_per_atom": 16, "cohesive_energy_eV_per_atom": 4.88, "band_gap_eV": 0.0, "states_at_fermi_level_per_eV_per_atom": 0.39, "unenhanced_sommerfeld_coefficient_mJ_per_K2_per_mol_of_atoms": 0.91, "density_g_per_cm3": 10.81, "volume_Å3_per_atom": 21.93, "magnetic_order": "none", "formation_energy_with_spin_orbit_eV_per_atom": -0.558, "band_gap_with_spin_orbit_eV": 0.0, "states_at_fermi_level_with_spin_orbit_per_eV_per_atom": 0.4, "dimensions_of_bonding": 3, "is_polar": false, "nearest_neighbours_Å": {"Ir–Sb": 2.6, "Ir–Sn": 2.65, "Sr–Sb": 3.42}, "neighbours": {"Sr": "6 Sb (4 at 3.42 and 2 at 3.53 Å), 8 Ir (4 at 3.43 and 4 at 3.53 Å) and 2 Sn at 3.53 Å [1 more Sb at 4.18 Å]", "Ir1 and Ir2": "4 Sb at 2.67 Å, 4 Ir at 3.17 Å and 4 Sr at 3.53 Å", "Ir3": "3 Sb (1 at 2.60 and 2 at 2.65 Å), 2 Sn at 2.65 Å and 4 Sr at 3.43 Å", "Sn": "4 Ir at 2.65 Å, 4 Sb at 3.17 Å and 4 Sr at 3.53 Å [distorted cuboctahedron]", "Sb1": "4 Ir at 2.65 Å, 4 Sn at 3.17 Å and 4 Sr at 3.53 Å [distorted cuboctahedron]", "Sb2": "5 Ir (1 at 2.60 and 4 at 2.67 Å) and 4 Sr at 3.42 Å"}, "lowest_mixture_of_other_formulas": [{"formula": "Sr5Sb4", "space_group": "Cmce", "share_of_atoms": 0.33, "formation_energy_eV_per_atom": -1.251, "structure_is_by_analogy": true}, {"formula": "Ir", "share_of_atoms": 0.257}, {"formula": "IrSb2", "space_group": "P2_1/c", "share_of_atoms": 0.23, "formation_energy_eV_per_atom": -0.434, "structure_is_from": "the Materials Project"}, {"formula": "SrIr4Sn6", "space_group": "I-42m", "share_of_atoms": 0.183, "formation_energy_eV_per_atom": -0.45, "structure_is_from": "OQMD"}], "energy_above_that_mixture_meV_per_atom": 16}, "structure": {"cell": {"a": 4.481, "c": 10.921}, "sites": [["Sr", "2g", 0, 0.5, 0.2498], ["Ir", "1a", 0, 0, 0], ["Ir", "1b", 0.5, 0.5, 0], ["Ir", "2g", 0, 0.5, 0.6293], ["Sn", "1c", 0.5, 0.5, 0.5], ["Sb", "1d", 0, 0, 0.5], ["Sb", "2g", 0, 0.5, 0.867]], "relaxed_in": "r²SCAN", "before_relaxation": {"source": "a calculated one from the Alexandria database", "space_group": "P-4m2", "cell": {"a": 4.512, "c": 11.014}, "sites": [["Sr", "2g", 0, 0.5, 0.2498], ["Ir", "1a", 0, 0, 0], ["Ir", "1b", 0.5, 0.5, 0], ["Ir", "2g", 0, 0.5, 0.6298], ["Sn", "1c", 0.5, 0.5, 0.5], ["Sb", "1d", 0, 0, 0.5], ["Sb", "2g", 0, 0.5, 0.8673]]}}, "notes_on_the_results": {"notes": ["No lower state came from starting with parallel or opposed spins."]}, "run_times": {"relaxation_and_ground_state": ["The learned potential PET-MAD, first guess at the structure, which DFT may not use (10 atoms): 11 s on 4 vCPUs (AMD EPYC).", "Our DFT code, r²SCAN single point, 8 runs: from 12 s (10 atoms, 144 k-points, light settings) to 60 s (20 atoms, 72 k-points, spin-polarised, light settings) on 4 vCPUs (AMD EPYC), summing to 3.6 min.", "Our DFT code, r²SCAN single point, 2 runs (20 atoms, 72 k-points, spin-polarised, light settings): 22 to 26 s each on 16 vCPUs (AMD EPYC).", "Our DFT code, r²SCAN relaxation, 2 runs (10 atoms): 12 s (196 k-points, 6 steps) and 16 s (384 k-points, 5 steps) on 16 vCPUs (AMD EPYC).", "Our DFT code, r²SCAN single point with band energies (10 atoms, 196 k-points, bands at 121 k-points): 15 s on 16 vCPUs (AMD EPYC).", "Our DFT code, r²SCAN single point with density of states (10 atoms, 147 k-points, 1,176-point k-mesh for the density of states): 18 s on 16 vCPUs (AMD EPYC).", "Our DFT code, r²SCAN+SOC single point with density of states (10 atoms, 147 k-points, 1,176-point k-mesh for the density of states): 46 s on 16 vCPUs (AMD EPYC).", "Together these used 56 vCPU-minutes."]}}